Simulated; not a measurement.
{"series": "Scattering at OsAl(110), with roughness on the atoms' scale", "what_changes": "the roughness", "about": "These values are gathered from the members' own records, and the series may have further members that aren't given here. A pair of members is compared in the methods that have both. The methods disagree on it if two put it in opposite orders, each by more than any stated margin, and it's otherwise too close to tell if one is within that margin. Signs are counted likewise. A percentage is null where the mean size is within the margin. Agreement between methods doesn't show that they're right.", "quantities": [{"quantity": "drift_lost", "methods_and_checks": ["Plane-wave PAW DFT in the DFT code gave the probabilities with which the face reflects each Bloch state at the Fermi level of a half-infinite crystal into each other one. Boltzmann's equation then gave what that costs a current along the face, with the crystal's own band velocities and one mean free path for all states. Nothing is fitted. Structures were relaxed in r²SCAN (with rVV10 under a sheet), in cells about 1 nm wide, but for steps and ordered layers. A learned potential first relaxed any defects and roughness, and annealed or melted any cover that was laid at random, which may have ordered. All methods share those structures. Faces and their endings were chosen by their geometry, and not by their energies. drift_lost is 0 for a face that keeps every electron's velocity along it, and 1 for a diffuse one, and it passes 1 where electrons are turned back. One minus it is the specularity that gives a thick film the same resistivity under Fuchs' boundary condition on this crystal's own Fermi surface. That isn't the one that the free-electron formula would fit, nor the share that keeps its wavevector. The added resistivity times the thickness is for one such face on a film that is much thicker than the mean free path, and doesn't depend on that path. Both are means over the current's directions in the face, unless one is named. A point defect's cross-section is the rise in drift_lost over the flat bare face's, times the area for each defect. The atoms are frozen. Left out are roughness on scales beyond the cell, any conduction by surface states or by a covering layer itself, collisions while an electron lingers at the face, and a thin film's own quantised bands. This method missed its lab check. The main method differed from 14 measured rises in resistivity of thin single-crystal films, of 6 elemental metals, by a factor of 1.8 on average (all too low), with a guessed roughness or cover and the other face diffuse. In the one magnet it was over fourfold too low. It differed from 12 measured effects of covering or roughening a face by a factor of 2.0 on average, and on differences between one metal's covers did hardly better than predicting none. Nearly all of those measurements are from one laboratory. No compound has a firm check. Earlier calculations of scattering at faces missed too. For adsorbates in eight small cells, a cutoff of 570 eV, a thicker slab and a denser self-consistent mesh each moved drift_lost by at most 1.5%, four times the summed k-points by at most 3% (but one bare face's by 7%), and a deeper and finer relaxation by at most 6%. Cells 1.5 times as wide moved it by at most 3% for four rough faces and by +13% for an oxidised one, and raised four lone adsorbates' cross-sections by 0 to 23%. A smearing of 0.2 eV can itself change a face's reflections. Quantum wave packets, in tight-binding models fitted to DFT, were run on wide unrelaxed films 4 to 10 nm thick, with a lifetime of 15 fs. Their rise over the bulk's resistivity was the following multiple of this model's for the same finite film: 1.07 to 1.4 for rough Cu(111) and Cu(100), 1.4 to 1.6 for rough Rh(111), 1.6 to 2.4 for rough Mo(100), 0.8 to 0.9 for flat Cu(111), 1.2 to 1.3 for flat Rh(111), and 1.6 to 1.9 for flat Mo(100). On flat Cu(100) they gave a rise of 2 to 4%, where this model gives under 0.5%."], "members": [{"member": "flat and bare", "note": "In this cell the flat bare face is reconstructed, with its outermost atoms 0.16 Å rms off the crystal's period. It may differ in another cell or when warm.", "r²SCAN": 0.579, "PBEsol": 0.578, "LAK": 0.556, "PBEsol+SOC": 0.474}, {"member": "half of a further layer, on random sites", "note": "A whole layer of the conductor is 2.12 Å thick. In this cell the flat bare face is reconstructed, with its outermost atoms 0.16 Å rms off the crystal's period. It may differ in another cell or when warm.", "r²SCAN": 0.756, "PBEsol": 0.777, "LAK": 0.75, "PBEsol+SOC": 0.728}, {"member": "half of a further layer, as a strip between two straight steps", "note": "A whole layer of the conductor is 2.12 Å thick. Its steps are about 12.7 Å apart. In this cell the flat bare face is unreconstructed, though in a wider one it reconstructs, and its drift_lost in r²SCAN is then 0.58 at the Fermi level.", "r²SCAN": 0.704, "PBEsol": 0.727, "LAK": 0.681, "PBEsol+SOC": 0.602}], "agreement": {"margin": 0.02, "all methods": {"on_each_member's_sign": {"agree": 3, "disagree": 0}, "on_each_pair's_order": {"agree": 3, "disagree": 0}}, "PBEsol against r²SCAN": {"on_each_member's_sign": {"agree": 3, "disagree": 0}, "on_each_pair's_order": {"agree": 3, "disagree": 0}, "mean_difference": 0.0143, "mean_absolute_difference_as_percent_of_the_mean_size": 2.2, "mean_absolute_difference_in_changes_between_members_as_percent_of_their_mean_size": 13.6}, "LAK against r²SCAN": {"on_each_member's_sign": {"agree": 3, "disagree": 0}, "on_each_pair's_order": {"agree": 3, "disagree": 0}, "mean_difference": -0.0173, "mean_absolute_difference_as_percent_of_the_mean_size": 2.6, "mean_absolute_difference_in_changes_between_members_as_percent_of_their_mean_size": 9.6}, "PBEsol+SOC against r²SCAN": {"on_each_member's_sign": {"agree": 3, "disagree": 0}, "on_each_pair's_order": {"agree": 3, "disagree": 0}, "mean_difference": -0.0783, "mean_absolute_difference_as_percent_of_the_mean_size": 11.5, "mean_absolute_difference_in_changes_between_members_as_percent_of_their_mean_size": 43.5}}}]}